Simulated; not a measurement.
{"formula": "Zn4P6ON12", "space_group": "I-43m", "property": "point defect", "of": {"defect": "Li on Zn's site"}, "method": {"name": "HSE06 supercell at one k-point, with the atoms held where r²SCAN left them after a search in PBEsol, and corrected for its size", "program": "VASP 6.6.1, with our DFT code for the band gap and the permittivities, and pydefect 0.10.1 for the correction", "known_error": "Only two deep acceptors' levels were checked, which were 0.06 and 0.13 eV deeper than measured."}, "notes": ["Charges from +1 to −1 were calculated, in a supercell of 92 atoms whose images lie 11.3 Å apart. There, at one mean-value k-point, away from Γ, VASP relaxed eight defect structures with PBEsol, and then, with r²SCAN, the best at each charge that the defect held. A relaxation stops, often at its first step in the second functional, once it is predicted to gain under 4 meV more in the first or 8 meV in the second, and that gain is counted. One that runs out of steps may have up to 50 meV left. The size correction (after Kumagai and Oba) uses a static permittivity of 8.6.", "Only the nearest neighbours are listed, so longer bonds may be left out.", "The remaining notes are on the crystal's structure and ground state.", "The gap in r²SCAN is typically 20 to 30% too narrow, by our tests."], "caution": "Some of these results are doubtful; see the notes after them.", "structure": {"cell": {"a": 8.023}, "sites": [["Zn", "8c", 0.1483, 0.1483, 0.1483], ["P", "12d", 0.25, 0.5, 0], ["O", "2a", 0, 0, 0], ["N", "24g", 0.1374, 0.1374, 0.4015]], "relaxed_in": "r²SCAN", "starting_structure": "a calculated one from the Materials Project"}, "values": {"host_band_gap_eV": 4.64, "stable_charges": [0, -1], "further_charges_may_be_stable": true, "transition_levels": [{"charges": "0/-1", "above_valence_band_eV": null, "below_conduction_band_eV": null}]}, "ground_state": {"method": "r²SCAN", "program": "our DFT code", "energy_above_hull_meV_per_atom": 0, "magnetic_order": "none"}, "notes_on_the_results": {"notes": ["VASP then ran HSE06 on three of the defect's structures and on the perfect cell, with the atoms held. Those are the states that were stable in r²SCAN or might become so, and the hybrid hasn't tested any other charge. The valence-band top is the perfect cell's highest level, moved by r²SCAN's step from its k-point to the true top, and the gap of 4.6 eV is HSE06's by our DFT code.", "As the Fermi level rises through the gap, the defect's charge goes from 0 to −1. (0/−1) isn't settled: at a charge of 0, the study in r²SCAN, with self-interaction taken out, traps its hole, and the hybrid binds it less than that study does, and by under 0.6 eV if at all, on a structure from that study. It isn't known whether the defect can turn positive.", "Counting from the valence-band top, the study from r²SCAN's energies, in the same gap, has (0/−1) at 0.89 eV.", "At a charge of −1, it has 3 N at 2.07 Å and 1 O at 2.21 Å, where Zn had 3 N at 2.03 Å and 1 O at 2.06 Å.", "At a charge of +1 at least one starting structure didn't settle, or rearranged the whole cell, and is left out.", "These further numbers aren't settled. A state at a charge of 0 isn't counted, since a carrier is bound less than in r²SCAN with its self-interaction taken out. If it is counted, then by HSE06's own states, at 0 and −1, (0/−1) lies 0.53 eV above the valence-band top.", "HSE06 often makes so wide a gap too narrow, by a few tenths of an eV or, in the widest, by over 2 eV, so levels may lie further from one edge or both than is given, and one just inside the true gap may be missed."]}, "run_times": {"this_property": ["Our DFT code, r²SCAN single point (23 atoms, 32 k-points): 6 s on 4 vCPUs (Intel Xeon 6975P-C).", "Our DFT code, HSE06 single point with band energies (23 atoms, 3×3×3 k-mesh, bands at 4 k-points): 37 s on 16 vCPUs (AMD EPYC).", "Our DFT code, r²SCAN single point with band energies (23 atoms, 5×5×5 k-mesh, bands at 4 k-points): 12 s on 4 vCPUs (Intel Xeon 6975P-C).", "Our DFT code, r²SCAN DFPT Γ-point phonons, permittivity and Born charges with their ground state (23 atoms, 32 k-points, further k-points of its own for the field's response): 49 s on 16 vCPUs (AMD EPYC).", "pydefect, finite-size charge corrections, 13 runs: 2 to 4 s each on 4 vCPUs, summing to 29 s.", "Its runs, timed or not, include those on the perfect crystal, and the semilocal search for the defect's structures."]}}